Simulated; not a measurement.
{"what": "The least recoil energy that knocks Cl off a surface, as in sputtering and in the ion step of plasma atomic layer etching", "surface": "Si(100)-(2×1), with one H on each dimer atom, then modified (H replaced by Cl: 1 in the cell, or 0.8 per nm²)", "kick": "It's given to the Cl atom, along the outward normal.", "series": "Other records change the material, its ending, the modifier, its coverage, the kicked atoms or the angle.", "method": "Born–Oppenheimer molecular dynamics in plane-wave PAW DFT, with r²SCAN in VASP, a cutoff of 400 eV and no dipole correction. It has a shifted 2×2 mesh, Gaussian smearing of 0.08 eV, whose free energy it follows, and the PAW files Cl, H and Si.", "search": "The kicked atoms are given one common velocity, and the rest start still, at 0 K. Velocity Verlet moves them on VASP's forces, with no thermostat and a time step that keeps each move under about 0.1 Å. As bonds stretch, the electrons are solved again from spin-polarised starts, and a lower state is taken. A trial near the threshold then goes back to about where that state became the lower. The energy that it still gains is added to the outward motion of the kicked atoms and their ligands. A trial ends once the leading atom has turned back, or has come clear, with whatever it carries, by 2.5 Å more than the covalent radii's sum and at least 4 Å, or by 0.8 Å less once it's over the whole slab and pulled by under 0.2 eV/Å. One that does neither in 1.6 ps or 700 steps, or that nears the slab's next image, counts as not leaving. One that is clear counts as leaving if it has energy to spare. That is its kinetic energy along the normal, less the binding that remains and the numerical drift of the total energy, of which a hot molecule, or one with atoms that weren't kicked, is charged only its rise's share. The binding comes from the slab and the fragment calculated apart, each neutral and as it stands. Kicks are tried until one that takes it off and one that doesn't lie within 6%. That assumes that a stronger kick never does less, which can fail where the atom runs into others or can take them with it. Where that seemed likely, a weaker kick was tried too.", "limits": "This is one site and one direction, and counts only the first flight. What leaves is taken to be neutral, and the electrons stay in their lowest state that was found. Their total spin is free to change, which a real flight may be too quick for, and would then cost more. There are no vibrations, which would spread the threshold, and no spin–orbit coupling, which would lower it for a heavy open-shell atom. It isn't the ion energy at which sputtering begins, since an ion passes on only part of its energy, and that has to be turned outwards.", "check_against_measurements": "Three thresholds in r²SCAN were checked against electron-beam damage. A threshold's largest part is the energy to free an atom, which was checked by 24 elements' cohesive energies, without zero-point or spin–orbit terms. In r²SCAN those are a mean of 0.36 eV (6%) off, and the differences between elements 0.51 eV (25%), of which 94% have the right sign. The three thresholds meet the marks that were set beforehand, but those differences miss theirs, of 20%, so a comparison between elemental solids is rough. Its bonds to other elements weren't checked.", "slab": "ClH₂₃Si₅₆, over 118 Å². The slab was cut from the bulk crystal, with 7 atomic layers and an H-capped back. The lowest 2 layers and their H are held. Of the surface before its modification: This is the flat monohydride, whereas a wafer that was last cleaned in HF is rougher and richer in H. The modified layer is the lowest, in r²SCAN+rVV10 in our DFT code, of those that learned potentials proposed after 4,573 trial structures. A plasma leaves a layer that is less ordered, and often thicker. Its lattice is r²SCAN+rVV10's, from our DFT code. Its free atoms were relaxed in r²SCAN in VASP, to a largest force of 0.04 eV/Å.", "threshold_in_r²SCAN": {"eV": 4.93, "between_eV": [4.752, 5.013], "found": "where the spare energy vanishes, by interpolation", "the_Cl_leaves_just_above_it_as": "Cl", "ratio_to_the_frozen_removal_energy": 1.19}, "the_kicked_atoms": {"about": "In r²SCAN, before the kick. Bonds are judged by distance, up to 1.25 times the covalent radii's sum, but none is counted between a compound's cations, and only one for an H on a non-metal. Bader's charges scatter by about 0.1 e between like atoms, and divide a bond between the host's own atoms unreliably.", "kicked_mass_Da": 35.5, "depth_of_the_Cl_under_the_highest_atom_Å": 0.0, "bonds_to_the_rest_Å": {"Cl–Si": [2.08]}, "Bader_charges_e": {"the_kicked_Cl": -0.76, "mean_of_the_atoms_that_hold_it": {"Si": 0.57}}, "the_slab's_gap_on_these_k_points_eV": 1.7}, "frozen_removal_energy": {"about": "The energy to take the kicked atoms far away with every atom frozen, theirs and the slab's, as single points on the r²SCAN structure. The slab and the free atoms are each neutral, and each the lowest that a few starting spins led to. The other methods start from r²SCAN's electronic states, and only rVV10 has long-range dispersion. Nothing relaxes, so it's more than a desorption energy.", "eV": {"r²SCAN": 4.14, "r²SCAN+rVV10": 4.23, "PBEsol": 4.41, "RPBE": 3.92, "HSE06": 4.16}, "the_methods": "agree that it costs energy", "spread_eV": 0.49, "spread_%_of_r²SCAN's": 11.9, "moments_in_r²SCAN_μB": {"free Cl": 1, "the slab that is left": 1.0}}, "trials_in_r²SCAN": [{"kick_eV": 4.752, "outcome": "Cl comes clear, but would fall back", "after_fs": 115, "steps_calculated": 54, "highest_rise_Å": 2.91, "kinetic_energy_along_the_normal_eV": 0.27, "binding_that_remains_eV": 0.49, "spare_eV": -0.27, "gained_by_changes_of_spin_state_eV": 0.03, "drift_of_the_total_energy_%_of_the_kick": 0.9}, {"kick_eV": 5.013, "outcome": "Cl leaves", "after_fs": 99, "steps_calculated": 47, "highest_rise_Å": 2.96, "kinetic_energy_along_the_normal_eV": 0.59, "binding_that_remains_eV": 0.42, "spare_eV": 0.13, "gained_by_changes_of_spin_state_eV": 0.02, "drift_of_the_total_energy_%_of_the_kick": 0.8}, {"kick_eV": 6.093, "outcome": "Cl leaves", "after_fs": 74, "steps_calculated": 37, "highest_rise_Å": 3.02, "kinetic_energy_along_the_normal_eV": 1.85, "binding_that_remains_eV": 0.37, "spare_eV": 1.44, "gained_by_changes_of_spin_state_eV": 0.02, "drift_of_the_total_energy_%_of_the_kick": 0.6}], "the_slowest_flight_that_left": {"about": "In r²SCAN, after the kick of 5.013 eV. The rise, the kinetic energy and the pull are along the normal, for the centre of mass of the kicked atoms with any ligands that hung on them, less any that have broken away. Their moment is that within the PAW spheres, which hold only part of it.", "columns": ["fs", "rise_Å", "kinetic_energy_eV", "the_cell's_potential_energy_eV", "pull_back_eV_per_Å", "moment_μB"], "rows": [[10.17, 0.51, 4.12, 0.86, 2.48, 0.0], [22.44, 1.04, 2.84, 2.0, 2.24, 0.0], [35.64, 1.51, 1.89, 2.87, 1.8, 0.0], [53.24, 2.01, 1.14, 3.63, 1.12, 0.32], [77.44, 2.54, 0.73, 4.0, 0.46, 0.44]], "hardest_pull_eV_per_Å": 2.5, "at_a_rise_of_Å": 0.6, "as_Cl_comes_clear": {"angle_from_the_normal_deg": 20, "kinetic_energy_of_its_sideways_motion_eV": 0.08, "kinetic_energy_of_the_slab_eV": 0.28, "largest_move_of_an_atom_of_the_slab_Å": 0.29}}, "least_energy_of_a_particle_that_could_give_the_kick": {"about": "By the kinematics of one elastic head-on collision, from the r²SCAN threshold. They hold only for one direct hit from behind the atom, as by an electron that has crossed a thin foil, and aren't thresholds for a plasma's ions.", "an_ion_eV": {"He": 13.5, "Ne": 5.33, "Ar": 4.95, "Kr": 5.9, "Xe": 7.36}, "an_electron_keV": 74.2}, "tests_of_the_method": {"The frozen removal energy in r²SCAN on a Γ-centred 3×3 mesh": {"eV": 4.14, "difference_eV": 0.0, "difference_%": 0.0}}, "structure": {"about": "In Å, with atoms counted from 0.", "cell": [[10.872, 0.0, 0.0], [0.0, 10.872, 0.0], [0.0, 0.0, 24.8]], "symbols": ["Si", "Si", "Si", "Si", "Si", "Si", "Si", "Si", "Si", "Si", "Si", "Si", "Si", "Si", "Si", "Si", "H", "H", "H", "H", "H", "H", "H", "H", "H", "H", "H", "H", "H", "H", "H", "H", "Si", "Si", "Si", "Si", "Si", "Si", "Si", "Si", "Si", "Si", "Si", "Si", "Si", "Si", "Si", "Si", "Si", "Si", "Si", "Si", "Si", "Si", "Si", "Si", "Si", "Si", "Si", "Si", "Si", "Si", "Si", "Si", "Si", "Si", "Si", "Si", "Si", "Si", "Si", "Si", "H", "H", "H", "H", "H", "H", "Cl", "H"], "positions": [[5.436, 5.436, 2.928], [8.154, 8.154, 2.928], [5.436, 0.0, 2.928], [8.154, 2.718, 2.928], [0.0, 5.436, 2.928], [2.718, 8.154, 2.928], [0.0, 0.0, 2.928], [2.718, 2.718, 2.928], [9.513, 6.795, 4.287], [1.359, 9.513, 4.287], [9.513, 1.359, 4.287], [1.359, 4.077, 4.287], [4.077, 6.795, 4.287], [6.795, 9.513, 4.287], [4.077, 1.359, 4.287], [6.795, 4.077, 4.287], [4.63, 4.63, 2.006], [6.242, 6.242, 2.006], [7.348, 7.348, 2.006], [8.959, 8.959, 2.006], [4.632, 10.068, 2.0], [6.239, 0.804, 2.0], [7.35, 1.914, 2.0], [8.957, 3.522, 2.0], [0.804, 6.239, 2.0], [10.068, 4.632, 2.0], [3.522, 8.957, 2.0], [1.914, 7.35, 2.0], [0.806, 0.806, 2.006], [10.066, 10.066, 2.006], [1.912, 1.912, 2.006], [3.524, 3.524, 2.006], [8.177, 5.413, 5.643], [0.023, 8.132, 5.643], [8.13, 0.024, 5.644], [10.848, 2.742, 5.643], [2.694, 5.459, 5.644], [5.413, 8.177, 5.644], [2.743, 10.847, 5.643], [5.458, 2.695, 5.643], [1.359, 6.796, 7.082], [4.078, 9.512, 7.086], [1.36, 1.358, 6.913], [4.077, 4.077, 6.917], [6.795, 6.794, 6.918], [9.512, 9.513, 6.917], [6.793, 1.359, 7.082], [9.512, 4.077, 7.083], [-0.003, 5.441, 8.481], [2.72, 8.15, 8.485], [0.006, -0.002, 8.23], [2.72, 2.712, 8.23], [5.436, 5.435, 8.232], [8.155, 8.153, 8.232], [5.439, -0.002, 8.486], [8.148, 2.721, 8.481], [4.154, 6.714, 9.726], [6.874, 9.434, 9.726], [4.003, 1.433, 9.725], [6.716, 4.154, 9.727], [9.434, 6.872, 9.727], [1.283, 9.585, 9.725], [9.579, 1.277, 9.714], [1.439, 4.01, 9.714], [3.225, 4.926, 10.948], [5.945, 7.644, 10.944], [2.215, 0.502, 10.941], [4.928, 3.223, 10.947], [7.648, 5.94, 10.949], [10.366, 8.66, 10.948], [8.663, 10.363, 10.948], [0.51, 2.207, 10.906], [5.305, 2.842, 12.34], [8.026, 5.56, 12.341], [2.564, 0.151, 12.348], [5.564, 8.023, 12.337], [2.838, 5.303, 12.338], [10.745, 8.281, 12.34], [-0.036, 2.753, 12.842], [8.285, 10.749, 12.338]], "held_atoms": [0, 1, 2, 3, 4, 5, 6, 7, 8, 9, 10, 11, 12, 13, 14, 15, 16, 17, 18, 19, 20, 21, 22, 23, 24, 25, 26, 27, 28, 29, 30, 31], "kicked_atoms": [78], "direction_of_the_kick": [0, 0, 1], "moves_of_over_0.2_Å_by_the_end_of_the_trial_at_5.013_eV": {"Si 50": [-0.02, 0.12, 0.17], "Si 51": [-0.12, 0.02, 0.17], "Si 62": [0.03, 0.09, 0.28], "Si 63": [-0.09, -0.03, 0.27], "Si 66": [0.03, -0.02, 0.24], "Si 71": [0.05, -0.05, 0.27], "H 74": [0.09, -0.09, 0.2], "Cl 78": [0.34, -0.34, 2.96]}}, "run_times": ["r²SCAN relaxation in VASP (80 atoms): 206 s on 32 vCPUs (AMD EPYC).", "single point in VASP (r²SCAN), 7 runs (79 to 80 atoms): 55 to 294 s each on 32 vCPUs (AMD EPYC).", "single points of a free atom or molecule in VASP, in several spin states (r²SCAN) (1 atoms): 31 s on 16 vCPUs (AMD EPYC).", "a leg of a r²SCAN trajectory in VASP, 3 runs (80 atoms): 2,377 to 2,938 s each on 32 vCPUs (AMD EPYC).", "single points in VASP (r²SCAN, r²SCAN+rVV10, PBEsol, RPBE), 2 runs (79 to 80 atoms): 164 to 176 s each on 32 vCPUs (Intel Xeon).", "single points of a free atom or molecule in VASP, in several spin states (r²SCAN, r²SCAN+rVV10, PBEsol, RPBE) (1 atoms): 41 s on 16 vCPUs (AMD EPYC).", "r²SCAN single point in VASP, with Bader's charges by critic2 (80 atoms): 93 s on 32 vCPUs (Intel Xeon).", "single points in VASP (r²SCAN, HSE06), 2 runs (79 to 80 atoms): 446 to 1,087 s each on 32 vCPUs (AMD EPYC, Intel Xeon).", "single points of a free atom or molecule in VASP, in several spin states (r²SCAN, HSE06) (1 atoms): 42 s on 16 vCPUs (Intel Xeon)."]}